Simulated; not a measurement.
{"material": "amorphous La₅₃Ti₃₅Y₁₂ oxide", "family": "amorphous high-κ oxides", "design": {"base": "La", "second": "Ti", "second_percent": 35, "third": "Y", "third_percent": 12, "fourth": null, "fourth_percent": 0, "nitrogen": 0}, "nominal_atomic_percent": {"La": 19.81, "O": 62.62, "Ti": 13.08, "Y": 4.49}, "method": "One cell of this glass, which learned potentials quenched from the melt and DFT then relaxed. One cell's values scatter about the glass's. Springs kept the hot anions from pairing. So fast a quench leaves more disorder than a real glass has, and the composition may really crystallise or unmix. VASP then calculated the cells in r²SCAN+rVV10 at one k-point, without spin. A learned potential proposes how the ions follow a strain or a field, and directions in which it slides are pinned. That can leave one cell's modulus a fifth too high. The moduli are Voigt's averages, an upper bound. Neighbours are counted within 1.32 times the cation's usual distance to its three nearest anions, and their means are over the cations. The mean bond length averages each kind of bond's median. The formation energy is from the elements' crystals and molecules, with no correction. The electrons' responses are plain r²SCAN's. The spectrum is of independent electrons on a finer mesh, with the empty bands raised by HSE06's shift. Tauc's line is fitted where α is 30,000 to 200,000 per cm, and no gap is given where it ends well below the cells' lowest transitions. The index is at 633 nm, from ε∞ in a finite field, with that spectrum's dispersion.", "check_against_measurements": {"summary": "Against measurements on dense films and bulk glasses of oxides and oxynitrides, this method's mean error, and its root-mean-square error in a change, were: density 1% low and 5% (45 cases); Young's modulus 18% low and 21% (29 cases); index 1% high and 3% (34 cases); dielectric constant κ 3% low and 37% (76 cases); Tauc gap 13% low and 23% (31 cases, and 1 with no value). Over amorphous materials of all sorts, they were 1% high and 2% for 50 bond lengths, and 1% high and 13% for 53 coordination numbers. No formation energy or thermal conductivity was compared.", "properties": {"density": {"bar": "met", "least_change_taken_as_resolved": "12%"}, "Young's modulus": {"bar": "missed, with an error in a change of 21% (23% among films), against a bar of 11% and 64% for predicting no change", "least_change_taken_as_resolved": "26%"}, "refractive index": {"bar": "missed, with an error in a change of 4.1% among films, against a bar of 3.5% and 19% for predicting no change", "least_change_taken_as_resolved": "7%"}, "dielectric constant κ": {"bar": "missed, with an error in a change of 37% (45% among films), against a bar of 15% and 90% for predicting no change", "least_change_taken_as_resolved": "57%"}, "Tauc gap": {"bar": "missed, with an error in a change of 23%, against a bar of 9% and 39% for predicting no change", "least_change_taken_as_resolved": "26%"}, "mean bond length": {"bar": "missed, with an error in a change of 2.7% among films, against a bar of 2% and 22% for predicting no change", "least_change_taken_as_resolved": "4%"}, "mean coordination number": {"bar": "missed, with an error in a change of 13% (15% among films), against a bar of 10% and 69% for predicting no change", "least_change_taken_as_resolved": "17%"}}}, "known_limit": "In the comparison with measurements, five of nine films with much La or Zr had a calculated κ of 1.6 to 1.8 times the measured one, though two of LaLuO₃ had a third too little. So a rise in κ that comes from adding either may not be real.", "atoms_in_the_cell": {"La": 19, "O": 62, "Ti": 13, "Y": 5}, "density_g_per_cm3": 5.506, "youngs_modulus_gpa": 108.147, "mean_coordination": 6.486, "mean_bond_length_angstrom": 2.299, "formation_energy_ev_per_atom": -3.667, "static_dielectric_constant": 24.801, "refractive_index": 2.137, "tauc_gap_ev": 4.555, "bulk_modulus_gpa": 92.171, "shear_modulus_gpa": 41.453, "electronic_dielectric_constant": 4.392, "hse06_gap_between_levels_at_gamma_ev": 4.267, "failures": [], "structure_from_the_learned_potential": {"cubic_cell_side_angstrom": 11.228, "positions_angstrom": {"La": [[6.874, 2.624, 2.485], [9.39, 9.128, 8.265], [4.404, 1.258, 8.318], [5.173, 6.095, 2.556], [11.136, 2.633, 3.934], [4.172, 5.018, 9.384], [0.597, 6.376, 3.56], [9.305, 9.18, 4.41], [1.102, 0.26, 7.138], [3.763, 2.319, 4.519], [5.992, 10.084, 2.475], [9.659, 2.402, 8.145], [6.557, 3.9, 6.57], [10.296, 5.025, 0.875], [2.648, 8.044, 0.859], [5.854, 8.407, 10.307], [0.576, 5.934, 8.809], [7.181, 0.231, 6.32], [3.841, 1.356, 0.748]], "O": [[11.067, 9.505, 10.278], [9.682, 6.648, 7.967], [0.668, 3.445, 8.625], [1.824, 1.351, 3.794], [7.223, 7.507, 8.442], [7.903, 5.853, 5.805], [4.205, 8.38, 6.903], [5.732, 3.277, 8.839], [2.668, 2.108, 6.889], [3.733, 5.716, 0.372], [0.527, 7.166, 1.004], [1.462, 1.599, 0.486], [6.073, 10.94, 8.459], [1.398, 4.581, 10.923], [11.097, 4.828, 6.797], [10.832, 9.862, 6.337], [7.666, 0.886, 1.098], [8.107, 9.205, 10.461], [8.757, 9.657, 2.077], [9.405, 6.549, 10.525], [1.684, 10.276, 0.949], [8.259, 4.416, 8.577], [3.153, 2.669, 9.951], [2.112, 7.283, 5.219], [10.089, 0.375, 0.503], [4.939, 4.324, 4.674], [5.374, 8.025, 1.289], [8.055, 2.095, 9.989], [0.763, 4.326, 2.325], [7.806, 0.252, 3.749], [3.53, 3.433, 2.04], [7.227, 4.947, 2.917], [6.587, 5.558, 10.278], [5.383, 1.765, 6.256], [8.194, 3.793, 0.587], [5.221, 5.746, 7.26], [3.43, 9.321, 3.075], [8.865, 0.118, 8.278], [0.612, 0.907, 9.392], [9.491, 6.805, 2.444], [0.11, 2.206, 6.286], [4.746, 7.249, 4.596], [3.479, 7.872, 9.714], [5.398, 10.633, 0.103], [7.997, 9.186, 6.327], [10.52, 7.32, 5.518], [9.41, 2.314, 2.277], [2.239, 9.946, 5.516], [1.953, 4.115, 5.13], [2.744, 6.155, 2.614], [10.568, 0.121, 3.448], [1.291, 8.141, 7.699], [2.469, 5.08, 7.684], [2.911, 10.536, 8.434], [5.054, 1.08, 2.732], [0.408, 8.795, 3.859], [5.725, 2.921, 0.305], [10.513, 2.987, 10.765], [9.867, 4.995, 4.376], [7.4, 7.623, 3.976], [5.379, 9.865, 4.931], [8.263, 2.325, 6.352]], "Ti": [[3.877, 8.907, 4.848], [2.995, 8.758, 8.176], [8.139, 6.116, 9.203], [0.465, 11.111, 10.949], [6.887, 3.619, 10.34], [2.466, 4.707, 1.411], [1.445, 3.521, 6.813], [9.077, 0.235, 2.386], [1.317, 2.741, 10.271], [9.751, 5.85, 6.223], [8.346, 6.059, 3.723], [0.929, 8.585, 5.752], [9.168, 2.148, 0.345]], "Y": [[9.799, 8.409, 0.567], [6.415, 7.615, 6.218], [7.367, 0.021, 10.179], [3.572, 5.714, 5.789], [1.478, 10.575, 3.177]]}}, "structure_relaxed_by_dft": {"cubic_cell_side_angstrom": 11.232, "positions_angstrom": {"La": [[6.863, 2.624, 2.484], [9.382, 9.133, 8.269], [4.402, 1.254, 8.313], [5.181, 6.082, 2.559], [11.149, 2.637, 3.931], [4.158, 5.015, 9.404], [0.603, 6.366, 3.578], [9.305, 9.184, 4.397], [1.09, 0.252, 7.138], [3.76, 2.329, 4.521], [5.995, 10.083, 2.481], [9.662, 2.415, 8.156], [6.554, 3.912, 6.564], [10.308, 5.024, 0.856], [2.65, 8.048, 0.877], [5.851, 8.396, 10.309], [0.581, 5.931, 8.819], [7.195, 0.244, 6.321], [3.83, 1.355, 0.776]], "O": [[11.046, 9.515, 10.26], [9.694, 6.651, 7.973], [0.666, 3.447, 8.63], [1.841, 1.358, 3.758], [7.231, 7.52, 8.441], [7.907, 5.864, 5.8], [4.195, 8.376, 6.9], [5.732, 3.287, 8.843], [2.668, 2.105, 6.881], [3.753, 5.716, 0.39], [0.541, 7.154, 0.974], [1.466, 1.576, 0.479], [6.074, 10.949, 8.457], [1.417, 4.581, 10.914], [11.111, 4.832, 6.807], [10.837, 9.861, 6.343], [7.67, 0.881, 1.105], [8.095, 9.214, 10.483], [8.77, 9.671, 2.083], [9.41, 6.561, 10.525], [1.654, 10.256, 0.953], [8.267, 4.413, 8.6], [3.156, 2.655, 9.957], [2.12, 7.295, 5.219], [10.099, 0.388, 0.512], [4.957, 4.327, 4.662], [5.387, 8.027, 1.291], [8.057, 2.095, 10.004], [0.765, 4.317, 2.317], [7.815, 0.247, 3.768], [3.55, 3.448, 2.048], [7.242, 4.939, 2.912], [6.588, 5.579, 10.283], [5.389, 1.769, 6.251], [8.205, 3.804, 0.578], [5.216, 5.756, 7.26], [3.43, 9.331, 3.07], [8.879, 0.131, 8.285], [0.617, 0.922, 9.389], [9.508, 6.803, 2.45], [0.113, 2.208, 6.287], [4.738, 7.252, 4.585], [3.476, 7.84, 9.713], [5.378, 10.659, 0.099], [7.994, 9.202, 6.323], [10.524, 7.321, 5.526], [9.389, 2.316, 2.301], [2.23, 9.96, 5.498], [1.949, 4.123, 5.128], [2.748, 6.148, 2.627], [10.577, 0.126, 3.462], [1.297, 8.127, 7.698], [2.471, 5.076, 7.683], [2.899, 10.524, 8.437], [5.047, 1.081, 2.756], [0.405, 8.791, 3.852], [5.733, 2.918, 0.3], [10.527, 2.984, 10.78], [9.881, 4.981, 4.392], [7.402, 7.612, 3.975], [5.387, 9.846, 4.93], [8.263, 2.35, 6.343]], "Ti": [[3.868, 8.912, 4.842], [2.989, 8.742, 8.181], [8.139, 6.124, 9.212], [0.455, 11.112, 10.946], [6.887, 3.633, 10.335], [2.472, 4.707, 1.416], [1.448, 3.521, 6.815], [9.083, 0.254, 2.404], [1.316, 2.73, 10.27], [9.756, 5.848, 6.237], [8.359, 6.051, 3.729], [0.919, 8.595, 5.74], [9.157, 2.157, 0.351]], "Y": [[9.808, 8.413, 0.578], [6.411, 7.636, 6.209], [7.356, 0.024, 10.193], [3.573, 5.721, 5.788], [1.473, 10.586, 3.171]]}}, "run_times": ["melt and quench on the learned potential PET-MAD-S 1.6, 6 runs (99 atoms): 4,592 to 5,140 s each on 4 vCPUs (Intel Xeon).", "r²SCAN+rVV10 relaxation in VASP, 6 runs (99 atoms): 460 to 2,307 s each on 16 vCPUs (AMD EPYC, Intel Xeon).", "r²SCAN response to a field in VASP, 4 runs (99 atoms): 2,383 to 6,697 s each on 16 vCPUs (AMD EPYC).", "r²SCAN+rVV10 force constants in VASP, 4 runs (99 atoms): 926 to 1,180 s each on 16 vCPUs (AMD EPYC, Intel Xeon).", "r²SCAN+rVV10 elastic constants in VASP, 5 runs (99 atoms): 1,305 to 2,932 s each on 16 vCPUs (AMD EPYC, Intel Xeon).", "HSE06 levels in VASP, 4 runs (99 atoms): 371 to 785 s each on 16 vCPUs (AMD EPYC, Intel Xeon).", "r²SCAN optical spectrum in VASP, 4 runs (99 atoms): 846 to 1,480 s each on 16 vCPUs (AMD EPYC, Intel Xeon).", "r²SCAN+rVV10 elastic constants in VASP, with no result: 1,513 s on 16 vCPUs (AMD EPYC)."]}